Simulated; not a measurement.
{"formula": "Ho4NiB14", "space_group": "P4/mnc", "property": "plasma frequency and Fermi velocity", "method": {"name": "r²SCAN", "program": "Our DFT code and BoltzTraP2 26.3.1", "known_error": "In our tests on 28 metals, its plasma frequencies missed the measured ones by 13% in the median and were mostly too high, most of all in the magnets Fe and FeSn, at 1.7 and 2.6 times the measured."}, "notes": ["BoltzTraP2 interpolated the bands from 6498 irreducible k-points. The sums over the Fermi surface are at 300 K, without spin–orbit coupling. The plasma frequency is Drude's, unscreened. All electrons are taken to have one mean free path λ, which isn't calculated. Correlations that make electrons heavier are left out.", "The remaining notes are on the crystal's structure and ground state.", "Ho is calculated as trivalent, with its 4f electrons held in the core, so their moment and levels are left out. Its PAW file is pslibrary's, regenerated with an added f projector that was set by agreement with VASP."], "structure": {"cell": {"a": 7.195, "c": 7.445}, "sites": [["Ho", "8h", 0.1938, 0.3313, 0], ["Ni", "2a", 0, 0, 0], ["B", "4e", 0, 0, 0.3887], ["B", "8g", 0.0892, 0.5892, 0.25], ["B", "16i", 0.0391, 0.8256, 0.2314]], "relaxed_in": "r²SCAN", "starting_structure": "a measured one from the Crystallography Open Database"}, "values": {"plasma_frequency_eV": 2.32, "rms_fermi_velocity_1e5_m_per_s": 4.17, "resistivity_times_mean_free_path_1e-16_ohm_m2": 40.7, "lowest_plasma_frequency_eV": 2.12, "highest_plasma_frequency_eV": 2.68, "resistivity_times_mean_free_path_along_best_axis_1e-16_ohm_m2": 31.0, "resistivity_times_mean_free_path_along_worst_axis_1e-16_ohm_m2": 48.2}, "ground_state": {"method": "r²SCAN", "program": "our DFT code", "energy_above_hull_meV_per_atom": 0, "magnetic_order_without_4f_moments": "none"}, "notes_on_the_results": {"notes": ["The plasma frequency is 2.12 eV in the ab plane and 2.68 along c, with a root mean square of 2.32. On their own k-mesh, these sums have 0.12 states per eV and atom at the Fermi level.", "The resistivity times λ is 48.2 × 10⁻¹⁶ Ω m² in the ab plane and 31.0 along c, with a harmonic mean of 40.7."]}, "run_times": {"this_property": ["Our DFT code, r²SCAN single point with band energies, 21 runs (38 atoms, 128 k-points): from 15 s (bands at 30 k-points) to 2.0 min (bands at 929 k-points) on 16 vCPUs (AMD EPYC), summing to 24 min.", "BoltzTraP2, band interpolation and Boltzmann transport, 6 runs (38 atoms): from 3 s (6 bands, 30 irreducible k-points) to 40 s (7 bands, 2,457 irreducible k-points) on 4 vCPUs (AMD EPYC), summing to 61 s.", "BoltzTraP2, band interpolation and Boltzmann transport (38 atoms, 7 bands, 6,498 irreducible k-points): 3.1 min on 32 vCPUs (Intel Xeon).", "Together these used 8.1 vCPU-hours."]}}